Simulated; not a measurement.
{"formula": "Ag2InGaO4", "space_group": "P-3m1", "property": "self-trapping of a carrier as a small polaron", "of": {"carrier": "hole"}, "method": {"name": "r²SCAN supercell at one k-point, searched from several distortions in PBEsol, with the carrier's self-interaction avoided by taking its energy from an orbital of the distorted, neutral cell and its forces from a run with a twentieth of it", "program": "VASP 6.6.1, with our DFT code for the permittivities", "known_error": "In 34 cases in oxides and halides, of which only three were free holes, it agreed with measurement on whether a carrier traps itself."}, "notes": ["A starting distortion around a single atom was calculated for Ag and O, and for no other element.", "Only a few of the crystal's bonds and sites were distorted, so a trap elsewhere isn't ruled out.", "The remaining notes are on the crystal's structure and ground state.", "r²SCAN puts Cu's and Ag's filled d levels too high, so such a compound's gap is typically 0.8 to 1.5 eV too narrow, and can close."], "structure": {"cell": {"a": 3.129, "c": 12.581}, "sites": [["Ag", "2d", "1/3", "2/3", 0.2575], ["In", "1a", 0, 0, 0], ["Ga", "1b", 0, 0, 0.5], ["O", "2d", "1/3", "2/3", 0.0915], ["O", "2d", "1/3", "2/3", 0.4242]], "relaxed_in": "r²SCAN", "starting_structure": "a calculated one from the Open Quantum Materials Database"}, "values": {"trapping_energy_eV": 0.0}, "ground_state": {"method": "r²SCAN", "program": "our DFT code", "energy_above_hull_meV_per_atom": 49, "magnetic_order": "none"}, "notes_on_the_results": {"notes": ["The supercell has 96 atoms, and its images lie 10.8 Å apart. In that cell, at one mean-value k-point, away from Γ, VASP relaxed six starting distortions with PBEsol, in which none bound the hole, and then the likeliest of them with r²SCAN. In r²SCAN, at that k-point, the undistorted cell's highest filled orbital is 64% on Ag and 34% on O, counting only what lies within spheres about the atoms.", "No self-trapped hole was found. From the likeliest starting structure it spread too far to count as localised in both functionals, even when the forces that it exerts on the atoms were artificially increased. So the trapping energy is given as 0. A large polaron, wider than the cell, isn't ruled out."]}, "run_times": {"this_property": ["Our DFT code, r²SCAN single point (8 atoms, 144 k-points): 5 s on 4 vCPUs (Intel Xeon 6975P-C).", "Our DFT code, r²SCAN DFPT Γ-point phonons, permittivity and Born charges with their ground state (8 atoms, 225 k-points, further k-points of its own for the field's response): 2.6 min on 4 vCPUs (Intel Xeon Platinum 8488C).", "pydefect, finite-size charge corrections, 2 runs: 2 to 3 s each on 4 vCPUs (Intel Xeon)."]}}